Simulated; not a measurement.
{"formula": "MnAs2O7", "space_group": "P2_1", "property": "altermagnetism and spin splitting", "method": {"name": "r²SCAN+U (U = 1.7 eV on Mn)", "program": "dft", "known_error": "Its classing of a given order agreed with a second analysis for all 137 antiferromagnets in our tests, so it is as sure as the calculated order and structure."}, "notes": ["These values belong to the calculated collinear order, which may well not be the real one, and another order would have others.", "The remaining notes are on the crystal's structure and ground state.", "In our tests on oxides, the gap in r²SCAN with a U missed measured ones by 0.5 eV on average, and was about as often too wide as too narrow.", "r²SCAN+U can choose the wrong magnetic order, or give one to a crystal that really has none."], "caution": "The crystal's structure or ground state is in some doubt; see the notes after the results.", "structure": {"cell": {"a": 4.855, "b": 7.86, "c": 7.156, "beta": 105.8}, "sites": [["Mn", "2a", 0.2235, 0, 0.2321], ["As", "2a", 0.2201, 0.7341, 0.5991], ["As", "2a", 0.3948, 0.3258, 0.0047], ["O", "2a", 0.0748, 0.1928, 0.3297], ["O", "2a", 0.1013, 0.8433, 0.393], ["O", "2a", 0.133, 0.4687, 0.9559], ["O", "2a", 0.3061, 0.1219, 0.028], ["O", "2a", 0.3949, 0.8119, 0.1461], ["O", "2a", 0.4126, 0.886, 0.7607], ["O", "2a", 0.4189, 0.5601, 0.5899]], "relaxed_in": "r²SCAN+U (U = 1.7 eV on Mn)", "starting_structure": "a guess, made by putting other elements into another crystal's structure, and relaxing or resizing it with learned potentials"}, "values": {"is_altermagnet": false, "largest_spin_moment_within_a_sphere_μB": 2.6, "best_other_order_less_best_altermagnet_meV_per_magnetic_atom": -2.7}, "ground_state": {"method": "r²SCAN+U", "program": "dft", "energy_above_hull_meV_per_atom": 15, "magnetic_order": "antiferromagnetic"}, "notes_on_the_results": {"notes": ["In the calculated order, spins are opposed in all of the Mn–Mn pairs at 4.85 Å and in all at 5.22 Å. The real crystal's pattern can be another.", "It isn't an altermagnet, since a translation takes one spin's atoms to the other's, which makes the two spins' bands the same at every k-point. Of the orders that were searched, the best altermagnet lies 2.7 meV per Mn higher. That compares the best order of each sort on the structure and k-points of the search's rougher runs, and so leaves out what each gains by relaxing.", "The remaining notes are on the crystal's structure and ground state.", "The crystal lies 15 meV per atom above another structure of this formula, one from our own calculations in space group P-1."]}}